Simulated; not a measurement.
{"material": "amorphous SiO₂/largely crystalline HfO₂ with an oxide layer of 75% Ce and 25% Nb", "family": "dipole layers between amorphous silica and largely crystalline hafnia", "design": {"dopant": "Nb", "codopant": "Ce", "share": 75}, "added_cations_1e14_per_cm2": {"Ce": 5.44, "Nb": 1.81}, "method": "Learned potentials made this structure. NEP89 quenched the two films, and PET-MAD relaxed them, and then, with every mass set to 25 u, melted the middle of the stack at 5000 K, held it at 3200 K for 4.5 ps, cooled it to 1400 K in 9 ps and then to 100 K, and relaxed it. r²SCAN at 500 eV (PAW, Γ point, dipole correction) then relaxed it for up to 12 steps, towards 0.12 eV/Å. Atoms tagged 0 stayed where the potentials put them, and those tagged 2 moved as one body. The undoped stacks' and crystalline oxides' values were calculated beforehand in the DFT code, with the same PAW files. A threshold shift is the vacuum step of a blank, which is the same stack with a layer of HfO₂, less this stack's.", "check_against_measurements": "This method missed its check: for six elements, differences between mean shifts were 0.32 V off, where 0.25 was allowed and predicting no change gives 0.44. That supports a large change's direction, and not its size. The other quantities are unchecked. No measured shift was compared for Ce. No measured shift was compared for Nb.", "limits": "There is no silicon channel, gate metal or fixed charge, and the layer was put at the interface by hand. The potentials have no explicit long-range electrostatics. PET-MAD's energies favour large dipoles more than r²SCAN's do, so it probably exaggerates differences between layers. The slab's free faces can set its gap. The melt's height is fixed by an assumed volume for each oxide, which the added thickness mostly repeats.", "note": "This is one small glass. Its step scatters from glass to glass by 0.6 to 1.2 V, depending on the layer, so only the mean of many is a prediction. A state's shares are as the DFT code divides it among the atoms, and another division would give other shares.", "zero_of_the_shifts": "The blank only adds HfO₂ to HfO₂, which should shift nothing, yet its vacuum step lies 0.26 ± 0.05 V from that of the stack with no layer, for an unknown cause. So the zero of these shifts is unsure by about that much, and those from the blank were mostly more negative than the measured ones.", "threshold_shift_of_all_cells_V": {"mean": -0.548, "standard_error": 0.058, "cells": 121, "mean_from_the_stack_with_no_layer": -0.285}, "r2SCAN": {"vacuum_step_hafnia_less_silica_eV": 0.08, "slab_gap_eV": 0.385, "highest_filled_state_shares": {"Si": 0.0, "O": 0.96, "Hf": 0.04, "Ce": 0.0, "Nb": 0.0}, "lowest_empty_state_shares": {"Si": 0.0, "O": 0.05, "Hf": 0.0, "Ce": 0.95, "Nb": 0.0}, "threshold_shift_V": -1.706, "largest_force_left_eV_per_angstrom": 0.09, "dopants": {"Ce": {"effective_coordination_number": 4.75, "oxygen_bond_angstrom": 2.213, "share_of_its_oxygens_on_Si": 0.32, "share_of_its_oxygens_on_Hf": 0.6}, "Nb": {"effective_coordination_number": 4.49, "oxygen_bond_angstrom": 1.913, "share_of_its_oxygens_on_Si": 0.0, "share_of_its_oxygens_on_Hf": 0.78}}, "Si_O_Si_bridges": 41, "oxygens_on_one_Si": 14, "O_O_bonds": 0}, "structure_from_the_learned_potentials": {"cell_angstrom": [10.5, 10.5, 30.0], "elements": "Si Si O O Si O O Si O Si Si Si O O O O Si Si O O O O Si O O O O O Si O Si O O O O O Si O Si O Si O O O O O O O O O Si O Si Si Si Si O Si O O O O O Si Si O O O O O O Si O O O O O O Hf O O O O O Hf O O Hf O Hf O O Hf O O O Hf Hf O Hf Hf O O Hf O O O O Hf Hf O Hf Hf Hf O O O O Hf O O O O O O O Hf O Hf Hf O O Hf O O O O Hf Hf Hf O Hf O O O O Ce O O Ce O O Nb O Ce Ce Ce O O O O O O O O O O Ce Nb", "tags": "1001111011100101110100101010010110101001110001111110100011100001001110101122122121122222211111211212222112122221212111122211111121222121212111221111111111111111111111111", "positions_angstrom": [[0.673, 3.581, 11.126], [10.06, 7.42, 6.362], [2.42, 7.739, 7.5], [3.536, 8.053, 9.885], [10.397, 1.931, 13.353], [0.662, 3.506, 9.516], [8.195, 6.55, 11.818], [6.4, 3.985, 6.908], [5.568, 9.414, 9.698], [4.742, 5.846, 13.887], [5.229, 0.682, 12.145], [7.18, 6.887, 6.056], [9.618, 8.591, 7.414], [4.622, 4.444, 14.711], [2.889, 2.609, 8.424], [1.028, 9.769, 10.273], [3.343, 2.678, 11.005], [7.63, 4.772, 9.633], [6.654, 5.325, 5.966], [4.146, 3.792, 10.09], [2.307, 5.9, 5.705], [6.117, 7.909, 5.325], [6.556, 6.441, 11.548], [0.992, 3.598, 6.899], [6.383, 5.798, 10.077], [8.722, 7.001, 5.496], [10.47, 7.495, 10.753], [6.251, 1.048, 8.472], [8.091, 9.01, 7.779], [4.424, 2.08, 12.052], [3.432, 8.661, 8.35], [2.552, 1.355, 10.441], [9.903, 3.633, 19.563], [0.709, 1.144, 8.346], [0.112, 2.19, 11.732], [4.889, 4.062, 7.478], [9.549, 6.228, 10.873], [2.571, 5.163, 8.179], [4.986, 8.916, 5.95], [1.542, 8.453, 12.564], [1.762, 0.352, 9.385], [0.36, 0.6, 14.109], [0.806, 8.001, 5.458], [0.138, 6.085, 7.123], [6.625, 2.439, 6.327], [3.447, 3.166, 19.385], [6.597, 0.686, 11.166], [0.731, 8.501, 15.22], [7.834, 3.833, 10.921], [8.959, 5.734, 9.472], [4.677, 8.719, 10.815], [2.778, 10.134, 8.343], [0.417, 8.887, 11.485], [1.266, 2.675, 8.233], [3.678, 4.028, 8.545], [6.469, 0.862, 6.847], [5.662, 7.778, 11.676], [3.23, 4.677, 19.997], [5.823, 0.414, 13.596], [7.447, 4.266, 8.108], [7.717, 10.283, 6.791], [4.834, 8.659, 7.556], [3.55, 8.438, 5.263], [6.686, 0.039, 9.663], [1.484, 5.181, 6.953], [7.299, 7.582, 7.541], [6.047, 5.612, 12.86], [8.013, 9.684, 9.27], [8.413, 8.55, 14.288], [5.354, 0.035, 5.923], [4.224, 9.937, 11.782], [2.321, 7.546, 5.886], [4.795, 7.16, 14.857], [2.813, 4.357, 16.777], [3.59, 4.388, 24.685], [6.035, 7.883, 24.733], [9.593, 8.44, 20.16], [6.354, 6.131, 22.921], [7.471, 0.883, 23.201], [3.049, 9.625, 14.934], [3.634, 6.128, 22.725], [7.249, 0.923, 21.074], [0.314, 3.357, 13.997], [8.888, 9.63, 22.724], [7.472, 4.382, 23.207], [8.842, 7.883, 24.682], [3.588, 0.884, 24.676], [2.223, 7.88, 23.203], [6.03, 0.878, 24.726], [2.45, 7.836, 14.191], [4.652, 5.392, 20.247], [10.12, 1.251, 20.683], [0.477, 9.743, 20.672], [9.206, 5.74, 14.407], [8.836, 0.885, 24.677], [9.608, 9.658, 12.019], [6.481, 5.941, 20.601], [10.136, 6.13, 24.31], [2.07, 8.486, 20.685], [2.223, 4.382, 23.207], [4.888, 9.628, 24.305], [6.353, 2.633, 22.919], [1.108, 9.631, 22.923], [9.487, 7.347, 15.476], [3.308, 6.098, 13.167], [6.034, 4.378, 24.737], [5.492, 5.315, 17.187], [8.882, 2.636, 22.725], [4.885, 6.129, 24.313], [2.22, 0.883, 23.205], [3.633, 2.639, 22.726], [8.819, 7.87, 18.466], [7.475, 7.88, 23.206], [3.079, 2.469, 17.518], [1.104, 6.13, 22.916], [7.457, 4.261, 21.018], [4.766, 9.521, 19.662], [7.28, 0.628, 15.857], [6.205, 3.772, 16.231], [8.84, 4.388, 24.683], [3.636, 9.628, 22.72], [1.103, 2.631, 22.915], [8.137, 1.798, 18.664], [2.579, 2.032, 15.506], [2.286, 5.605, 19.105], [8.062, 3.862, 17.064], [1.301, 2.456, 20.322], [7.506, 9.588, 18.702], [10.135, 9.63, 24.312], [1.701, 6.103, 17.333], [0.785, 7.878, 24.733], [0.779, 0.883, 24.734], [4.885, 2.631, 24.312], [7.808, 7.365, 16.584], [0.783, 4.379, 24.733], [2.126, 4.215, 21.127], [3.592, 7.882, 24.675], [2.92, 9.177, 18.965], [10.134, 2.631, 24.31], [6.484, 9.665, 20.463], [5.079, 2.28, 16.869], [8.491, 2.471, 20.567], [6.359, 9.629, 22.913], [8.882, 6.133, 22.724], [7.294, 6.611, 18.959], [3.148, 0.335, 17.489], [8.371, 4.252, 13.2], [9.449, 9.435, 16.994], [8.759, 1.901, 13.396], [8.176, 10.305, 13.463], [3.018, 7.722, 17.591], [6.884, 7.863, 21.158], [8.296, 0.406, 17.326], [7.012, 3.543, 14.467], [2.295, 4.109, 14.671], [1.123, 10.452, 16.137], [4.706, 0.347, 15.633], [1.73, 6.212, 15.246], [2.209, 3.612, 11.748], [10.376, 4.957, 11.579], [10.35, 6.969, 17.475], [5.472, 9.349, 16.725], [0.288, 4.466, 16.831], [9.81, 1.531, 16.681], [2.098, 0.817, 21.018], [1.046, 9.913, 18.734], [1.202, 2.278, 18.316], [5.645, 7.32, 17.035], [9.74, 3.266, 17.653]]}, "structure_after_r2SCAN": {"cell_angstrom": [10.5, 10.5, 30.0], "elements": "Si Si O O Si O O Si O Si Si Si O O O O Si Si O O O O Si O O O O O Si O Si O O O O O Si O Si O Si O O O O O O O O O Si O Si Si Si Si O Si O O O O O Si Si O O O O O O Si O O O O O O Hf O O O O O Hf O O Hf O Hf O O Hf O O O Hf Hf O Hf Hf O O Hf O O O O Hf Hf O Hf Hf Hf O O O O Hf O O O O O O O Hf O Hf Hf O O Hf O O O O Hf Hf Hf O Hf O O O O Ce O O Ce O O Nb O Ce Ce Ce O O O O O O O O O O Ce Nb", "tags": "1001111011100101110100101010010110101001110001111110100011100001001110101122122121122222211111211212222112122221212111122211111121222121212111221111111111111111111111111", "positions_angstrom": [[0.631, 3.542, 11.148], [10.06, 7.42, 6.362], [2.42, 7.739, 7.5], [3.52, 8.038, 9.878], [10.294, 1.874, 13.374], [0.657, 3.483, 9.535], [8.142, 6.48, 11.847], [6.4, 3.985, 6.908], [5.501, 9.449, 9.697], [4.64, 5.775, 13.912], [5.193, 0.654, 12.176], [7.18, 6.887, 6.056], [9.618, 8.591, 7.414], [4.496, 4.343, 14.692], [2.889, 2.609, 8.424], [0.987, 9.757, 10.286], [3.313, 2.659, 11.009], [7.608, 4.742, 9.644], [6.654, 5.325, 5.966], [4.111, 3.789, 10.102], [2.307, 5.9, 5.705], [6.117, 7.909, 5.325], [6.501, 6.396, 11.567], [0.992, 3.598, 6.899], [6.348, 5.746, 10.093], [8.722, 7.001, 5.496], [10.407, 7.473, 10.776], [6.251, 1.048, 8.472], [8.091, 9.01, 7.779], [4.396, 2.057, 12.056], [3.432, 8.661, 8.35], [2.531, 1.336, 10.437], [9.777, 3.408, 19.638], [0.709, 1.144, 8.346], [0.041, 2.16, 11.756], [4.889, 4.062, 7.478], [9.506, 6.192, 10.906], [2.571, 5.163, 8.179], [4.986, 8.916, 5.95], [1.462, 8.436, 12.587], [1.738, 0.33, 9.387], [0.228, 0.55, 14.157], [0.806, 8.001, 5.458], [0.138, 6.085, 7.123], [6.625, 2.439, 6.327], [3.343, 3.032, 19.402], [6.555, 0.658, 11.189], [0.556, 8.396, 15.247], [7.816, 3.78, 10.908], [8.931, 5.712, 9.496], [4.65, 8.71, 10.82], [2.778, 10.134, 8.343], [0.35, 8.874, 11.496], [1.266, 2.675, 8.233], [3.678, 4.028, 8.545], [6.469, 0.862, 6.847], [5.668, 7.775, 11.65], [3.082, 4.522, 20.048], [5.761, 0.379, 13.638], [7.447, 4.266, 8.108], [7.717, 10.283, 6.791], [4.834, 8.659, 7.556], [3.55, 8.438, 5.263], [6.656, 0.034, 9.674], [1.484, 5.181, 6.953], [7.299, 7.582, 7.541], [5.945, 5.58, 12.865], [7.973, 9.662, 9.276], [8.23, 8.48, 14.365], [5.354, 0.035, 5.923], [4.191, 9.907, 11.809], [2.321, 7.546, 5.886], [4.752, 7.034, 14.94], [2.681, 4.222, 16.824], [3.466, 4.191, 24.76], [5.912, 7.685, 24.808], [9.49, 8.228, 20.224], [6.231, 5.933, 22.995], [7.348, 0.685, 23.275], [2.908, 9.475, 15.002], [3.51, 5.93, 22.799], [7.124, 0.724, 21.142], [0.2, 3.304, 14.014], [8.765, 9.433, 22.798], [7.349, 4.184, 23.281], [8.719, 7.686, 24.756], [3.465, 0.686, 24.75], [2.1, 7.682, 23.277], [5.906, 0.681, 24.8], [2.274, 7.735, 14.233], [4.497, 5.272, 20.262], [9.995, 1.051, 20.777], [0.326, 9.561, 20.772], [9.094, 5.695, 14.436], [8.713, 0.687, 24.752], [9.528, 9.61, 12.053], [6.333, 5.746, 20.701], [10.013, 5.933, 24.384], [1.924, 8.312, 20.728], [2.1, 4.184, 23.282], [4.765, 9.431, 24.379], [6.23, 2.435, 22.993], [0.985, 9.434, 22.997], [9.306, 7.267, 15.561], [3.213, 6.082, 13.195], [5.91, 4.18, 24.811], [5.382, 5.112, 17.192], [8.759, 2.438, 22.799], [4.762, 5.932, 24.387], [2.096, 0.685, 23.28], [3.51, 2.441, 22.801], [8.651, 7.672, 18.573], [7.351, 7.683, 23.281], [2.947, 2.334, 17.567], [0.981, 5.933, 22.99], [7.316, 4.066, 21.079], [4.624, 9.296, 19.728], [7.113, 0.482, 15.956], [6.112, 3.591, 16.252], [8.717, 4.191, 24.757], [3.513, 9.431, 22.795], [0.98, 2.434, 22.99], [8.033, 1.58, 18.748], [2.387, 1.899, 15.565], [2.098, 5.426, 19.168], [7.934, 3.617, 17.109], [1.168, 2.261, 20.392], [7.355, 9.384, 18.814], [10.012, 9.433, 24.386], [1.526, 5.95, 17.399], [0.662, 7.681, 24.807], [0.656, 0.685, 24.809], [4.762, 2.434, 24.386], [7.627, 7.241, 16.662], [0.66, 4.181, 24.807], [2.018, 4.013, 21.189], [3.469, 7.684, 24.749], [2.759, 9.015, 19.043], [10.011, 2.434, 24.384], [6.306, 9.473, 20.595], [4.92, 2.119, 16.837], [8.354, 2.275, 20.67], [6.236, 9.432, 22.987], [8.759, 5.935, 22.799], [7.135, 6.403, 19.038], [2.991, 0.194, 17.514], [8.287, 4.184, 13.21], [9.302, 9.248, 17.075], [8.654, 1.854, 13.39], [8.109, 10.248, 13.539], [2.833, 7.566, 17.659], [6.769, 7.673, 21.221], [8.119, 0.19, 17.436], [6.909, 3.499, 14.467], [2.203, 3.995, 14.728], [0.974, 10.346, 16.248], [4.595, 0.154, 15.698], [1.624, 6.081, 15.309], [2.166, 3.562, 11.772], [10.34, 4.922, 11.602], [10.173, 6.801, 17.512], [5.3, 9.201, 16.877], [0.144, 4.272, 16.931], [9.665, 1.304, 16.75], [1.975, 0.63, 21.065], [0.896, 9.772, 18.804], [1.078, 2.082, 18.363], [5.489, 7.139, 17.15], [9.622, 3.039, 17.737]]}, "run_times": ["melt and quench of 2 cells with the learned potential PET-MAD, 64 runs (169 atoms): 2,095 to 5,695 s each on 4 vCPUs (AMD EPYC, Intel Xeon).", "r²SCAN relaxation, 127 runs (169 atoms): 546 to 6,864 s each on 16 vCPUs (AMD EPYC, Intel Xeon).", "HSE06 single point, 4 runs (169 atoms): 672 to 1,962 s each on 16 vCPUs (AMD EPYC, Intel Xeon).", "r²SCAN relaxation, with no result as it passed its time limit: 21,604 s on 16 vCPUs (Intel Xeon)."]}